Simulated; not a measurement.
{"formula": "CaAuIn", "space_group": "P6_3/mmc", "property": "Mössbauer parameters", "of": {"nucleus": "197Au"}, "method": {"name": "r²SCAN", "program": "dft", "known_error": "Those of linear gold(I) were 11 to 38% too small, and those of square-planar gold(III) up to 1.9 mm/s off, most of all where the measured one is near zero."}, "notes": ["Spin–orbit coupling is left out, which can move the gradients at and beside Au and In. In our tests it moved some heavy elements' by next to nothing, and Bi's in Bi₂Se₃ by over half.", "The line was fitted to shifts from −1.47 to +2.45 mm/s, so one outside that range may be further off."], "values": {"sites": {"Au": {"isomer_shift_mm_per_s": null, "quadrupole_splitting_mm_per_s": 3.5, "Vzz_1e21_V_per_m2": 33.0, "asymmetry": 0, "Vzz_axis": "along c"}}}, "structure": {"cell": {"a": 4.819, "c": 7.066}, "sites": [["Ca", "2a", 0, 0, 0], ["Au", "2c", "1/3", "2/3", 0.25], ["In", "2d", "1/3", "2/3", 0.75]], "relaxed_in": "r²SCAN", "starting_structure": "a calculated one from the Open Quantum Materials Database"}, "ground_state": {"method": "r²SCAN", "program": "dft", "energy_above_hull_meV_per_atom": 43, "magnetic_order": "none"}, "notes_on_the_results": {"notes": ["The parameters are for atoms at rest. Velocities are for the γ ray of 77.3 keV. The splitting has the sign of eQVzz, for the ground level's tabulated quadrupole moment Q of +547 mb (Stone, IAEA, INDC(NDS)-0833, 2021).", "At Au the isomer shift comes out as +4.25 mm/s.", "By Löwdin's projections in the DFT code, Au's d orbitals hold 9.64 electrons, and dxy + dx²−y² − (dxz + dyz)/2 − dz² is −0.05, with z along the axis of Vzz. These counts move charge from anions to cations, so they compare only between sites with like neighbours, and to about 0.03 electron. A positive imbalance makes Vzz more positive, but uneven p orbitals, which aren't counted, often outweigh it.", "The isomer shift is against a source in Pt, from the density at the nucleus by a straight line that is fitted to the measured shifts of 12 sites. It misses those by nearly a fifth of their range, so the shift isn't given as a value.", "The remaining notes are on the crystal's structure and ground state.", "The crystal lies 43 meV per atom above another structure of this formula, a measured one (COD 1510059) in space group Pnma."]}, "run_times": {"this_property": ["r²SCAN single point with electric field gradients (6 atoms, 3,468 k-points): 76 s on 4 vCPUs (Intel Xeon).", "r²SCAN single point with electric field gradients on a coarser k-mesh as a check (6 atoms, 1,521 k-points): 35 s on 4 vCPUs (Intel Xeon).", "r²SCAN single point (6 atoms, 700 k-points): 14 s on 4 vCPUs (Intel Xeon).", "Together these used 8.3 vCPU-minutes."]}}